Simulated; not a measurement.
{"property": "core-level binding energies and their shifts (XPS)", "surface": "bare C54-TiSi₂(001)", "species": "Br2 (bromine), after a reaction on the surface. It is split into 2 × Br (bonded to the surface's Ti). Within the adsorbate 1 Br–Br bond opened.", "structure_from": "r²SCAN+rVV10 in our DFT code relaxed it, after a search with a learned potential. That search was for the whole adsorbate and met this product on the way, so other products may lie lower, and the barrier to it wasn't calculated. In that functional it lies at -5.36 eV from the clean slab and the free adsorbate.", "series": ["Core levels of the products of the adsorption of the halogens on bare C54-TiSi₂(001), changing the halogen", "Core levels of the products of the adsorption of Br2 on bare silicides and aluminides, changing the compound"], "slab": "The slab was cut from the bulk crystal, with 4 atomic layers. The lowest 2 are held at the bulk's places. Here its cell has 32 Ti, 64 Si and 2 Br in all, on 1.57 nm², which makes 0.64 of the added species per nm². This four-layer slab takes a slight (2×1) distortion, which is calculated and not a measured one. The clean face is metastable, as a rearranged form of a slab of 96 atoms lies about 1.1 eV lower in r²SCAN+rVV10.", "definition": "A binding energy is the energy that takes one electron out of that atom's core shell, with the other electrons relaxed and the nuclei held, as in the main line of an X-ray photoelectron spectrum (XPS). It counts from the Fermi level. For a shift from a gas, the clean face's work function is added. A shift is this line less the other, so that a positive one is a higher binding energy. Its initial-state part is the change in the depth of the shell's Kohn–Sham level without a hole, and its final-state part is the rest, which is negative where the hole is better screened. Satellites, multiplets and vibrations are left out.", "method": "Plane-wave PAW DFT in VASP 6.6.1, in r²SCAN, RPBE and PBEsol, all on that one structure, with a cutoff of 450 eV, real-space projectors, Gaussian smearing of 0.15 eV, a Γ-centred 3×3 mesh, and the Coulomb kernel cut off across the vacuum. The PAW files are Ti_sv, Si_GW and Br_GW. Each energy is the difference of two self-consistent total energies, with and without the hole (ΔSCF). The hole is spherical and has no spin, and the rest of the core is frozen. The runs have no spin. The electron goes to the Fermi level. Our own classical correction, for a charge and its mirror image with the calculated dipole, takes out the repulsion of the hole's periodic images. Charges are Bader's, from critic2, and count the hole's own. They're only a rough guide to a shift, since a hole makes its atom's basin swell, and the border between two atoms of one element moves easily. So a species' gain of Bader electrons overstates what the hole draws from the slab, most of all where its atom is bonded to the surface. A bond here is a distance within about 0.4 Å of the sum of two covalent radii.", "scale": "The calculation gives only differences, so each functional is made to match one measured line of each element, which no shift depends on: Br 3d5/2 at 77.36 eV in HBr gas (as given by Beach, 1985); Ti 2p3/2 at 453.8 eV from the Fermi level in titanium (as given by the X-Ray Data Booklet); Si 2p3/2 at 107.1 eV in SiH4 gas (our estimate from the 107.3 eV that Ozaki et al., 2016 give for Si 2p, which we take for the doublet's centre).", "known_errors": "Our lab check was on faces of metals, clean and with atoms or small molecules. r²SCAN missed 19 measured shifts of the substrate's own top atoms by 0.07 eV on average, or 20% of their mean size (RPBE by 0.06 eV and PBEsol by 0.06 eV), and by 0.1 at most, and had the right sign in 15 of the 15 of 0.2 eV or more. It missed 34 binding energies by 0.20 eV on average, or 0.05% (RPBE by 0.26 eV and PBEsol by 0.27 eV), and by 0.7 at most. In a change of those from one species or surface to another it missed by 0.29 eV, or 23% of the changes' mean size. That met our own marks. It had no case like this one, with such a species on this sort of substrate, so these values' errors may be larger. The scale of Ti is set in a metallic crystal, and carries over to other materials less well. On such scales r²SCAN's binding energies of gases were off from measurements by -0.1 to +0.1 eV for Sn, -1.2 to -0.3 eV for Ti, -1.1 to -0.3 eV for Cr, +0.3 to +0.4 eV for Fe and +0.2 to +0.9 eV for Co (at most 0.3%), and no other element was tested. A distance between such a line and another element's has that error too, and shifts between like compounds should be surer. On the molecules by which we chose the PAW files, r²SCAN's shifts differed on average from those of all-electron PySCF, whose whole core relaxes, by 0.08 eV for Br (3%; 4 molecules; 0.01 eV in the final-state part alone), 0.09 eV for Ti (3%; 3 molecules; 0.10 eV in the final-state part alone) and 0.18 eV for Si (7%; 6 molecules; 0.11 eV in the final-state part alone). In tests on Al, Cu or Ru, a line moved by 0.02 eV on average and 0.07 at most with the holes twice as far apart, at the same coverage (6 holes, in PBEsol); by 0.01 eV on average and 0.02 at most with a finer k-mesh (6 holes, in PBEsol); by 0.04 eV on average and 0.14 at most with a cutoff of 600 eV and exact projectors (6 holes, in r²SCAN). At the top of a tall species the holes' distance moved one by 0.11 eV. No thicker slab of a metal was tested. No shift of a surface species from a free molecule was checked against measurements, and such a one also has the error of the face's vacuum level. The lines are for this coverage, and include the field of the species in the other cells. In three PBEsol tests outside metals, a quarter of the coverage moved a line by 0.14 to 0.37 eV, or 14 to 27% of the species' change to the vacuum level. A line also depends on its structure: bonds 0.02 Å shorter moved one molecule's Hf 4f by 0.22 eV.", "substrate": {"about": "Its own lines are of a hole in a supercell of 108 atoms of the bulk crystal, at the slab's calculated lattice. The scales' crystals have lattices of their own, so even a pure metal's line can differ a little from the one that sets its scale.", "binding_energy_eV": {"Ti 2p3/2": {"r²SCAN": 453.35, "RPBE": 453.39, "PBEsol": 453.36}, "Si 2p3/2": {"r²SCAN": 98.97, "RPBE": 99.08, "PBEsol": 99.16}}, "clean_face's_work_function_eV": {"r²SCAN": 3.76, "RPBE": 3.66, "PBEsol": 3.84}, "work_function_with_the_species_in_r²SCAN_eV": 4.41}, "lines": [{"line": "Br 3d5/2", "atom": "Br1", "which_is": "Br, bonded to Ti of the surface", "atoms_like_it_with_itself": 2, "bond_lengths_ang": {"surface Ti": [2.42]}, "height_over_the_clean_face's_outermost_heavy_atom_ang": 2.5, "binding_energy_eV": {"r²SCAN": 68.44, "RPBE": 68.51, "PBEsol": 68.52}, "shifts": [{"from": "free Br2's Br bonded to Br", "eV": {"r²SCAN": -5.27, "RPBE": -5.22, "PBEsol": -5.1}, "initial-state_part_in_r²SCAN_eV": -2.36, "final-state_part_in_r²SCAN_eV": -2.91}], "in_r²SCAN": {"bader_charge_without_and_with_the_hole_e": [-0.59, 0.01], "species'_gain_of_bader_electrons_with_the_hole": 0.44, "correction_for_the_hole's_images_already_included_eV": -0.02}}, {"line": "Ti 2p3/2", "atom": "Ti2", "which_is": "surface Ti bonded to 8 Si, and to Br of the species", "atoms_like_it_with_itself": 2, "bond_lengths_ang": {"Si": "2.63 to 2.89", "species Br": [2.42]}, "height_over_the_clean_face's_outermost_heavy_atom_ang": 0.1, "binding_energy_eV": {"r²SCAN": 454.24, "RPBE": 454.21, "PBEsol": 454.18}, "shifts": [{"from": "the substrate's own line", "eV": {"r²SCAN": 0.89, "RPBE": 0.82, "PBEsol": 0.82}, "initial-state_part_in_r²SCAN_eV": 1.2, "final-state_part_in_r²SCAN_eV": -0.31}], "in_r²SCAN": {"bader_charge_without_and_with_the_hole_e": [1.36, 0.95], "correction_for_the_hole's_images_already_included_eV": 0.0}}], "agreement_of_the_functionals": {"shifts_whose_sign_they_agree_on": 2, "shifts_whose_sign_they_disagree_on": 0, "their_mean_span": "0.12 eV, or 4% of the shifts' mean size"}, "clean_face's_top_atoms'_binding_energies_in_r²SCAN_eV": ["Ti bonded to 8 Si, 0.1 Å deep: 453.74", "Ti bonded to 10 Si, 2.2 Å deep: 453.35", "Ti bonded to 10 Si, 2.1 Å deep: 453.68"], "structure": {"about": "In Å, with z along the outward normal. The atoms with lines are numbered, and the rest of the species and the slab's nearest atoms follow.", "cell_ang": [[12.547, 0.0, 0.0], [-1.763, 12.492, 0.0], [0.0, 0.0, 19.0]], "atoms": ["Br1 0.00 0.00 0.00", "Ti2 -4.31 -1.60 -2.41", "Br -4.19 -1.59 0.00", "Ti 0.12 0.01 -2.41", "Si -3.85 -2.92 -4.65", "Si -4.78 -0.29 -4.68", "Si -5.17 0.92 -2.58", "Si -6.03 -3.81 -2.61", "Si -1.58 -2.32 -2.63", "Si -3.41 -4.30 -2.52", "Si -7.09 -0.92 -2.62", "Si -2.61 0.73 -2.63", "Ti -2.10 -0.80 -4.61", "Ti -6.57 -2.36 -4.65"]}, "run_times": ["the ground state of a slab in VASP, in PBEsol and then RPBE and then r²SCAN (98 atoms): 2,356 s on 16 vCPUs (AMD EPYC).", "a core hole of a slab in VASP, in PBEsol and then RPBE and then r²SCAN, 2 runs (98 atoms): 3,062 to 4,121 s each on 16 vCPUs (AMD EPYC)."]}